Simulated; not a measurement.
{"formula": "Ni5Pt2Si3", "space_group": "Cmc2_1", "property": "plasma frequency and Fermi velocity", "method": {"name": "r²SCAN", "program": "The DFT code and BoltzTraP2 26.3.1", "known_error": "In our tests on 28 metals, its plasma frequencies missed the measured ones by 13% in the median and were mostly too high, most of all in the magnets Fe and FeSn, at 1.7 and 2.6 times the measured."}, "notes": ["BoltzTraP2 interpolated the bands from 1110 irreducible k-points. The sums over the Fermi surface are at 300 K, without spin–orbit coupling. The plasma frequency is Drude's, unscreened. All electrons are taken to have one mean free path λ, which isn't calculated. Correlations that make electrons heavier are left out."], "values": {"plasma_frequency_eV": 2.82, "rms_fermi_velocity_1e5_m_per_s": 2.64, "resistivity_times_mean_free_path_1e-16_ohm_m2": 18.5, "lowest_plasma_frequency_eV": 2.52, "highest_plasma_frequency_eV": 3.11, "resistivity_times_mean_free_path_along_best_axis_1e-16_ohm_m2": 13.9, "resistivity_times_mean_free_path_along_worst_axis_1e-16_ohm_m2": 23.7}, "structure": {"cell": {"a": 3.607, "b": 21.583, "c": 6.207}, "sites": [["Ni", "4a", 0, 0.0548, 0], ["Ni", "4a", 0, 0.1254, 0.3729], ["Ni", "4a", 0, 0.2918, 0.7585], ["Ni", "4a", 0, 0.293, 0.1573], ["Ni", "4a", 0, 0.4014, 0.2343], ["Pt", "4a", 0, 0.1786, 0.9548], ["Pt", "4a", 0, 0.4715, 0.8467], ["Si", "4a", 0, 0.043, 0.6272], ["Si", "4a", 0, 0.2313, 0.4593], ["Si", "4a", 0, 0.3859, 0.6076]], "relaxed_in": "r²SCAN", "starting_structure": "a calculated one from the Alexandria database"}, "ground_state": {"method": "r²SCAN", "program": "dft", "energy_above_hull_meV_per_atom": 84, "magnetic_order": "none"}, "notes_on_the_results": {"notes": ["The plasma frequency is 3.11 eV along a, 2.80 along c and 2.52 along b, with a root mean square of 2.82. On their own k-mesh, these sums have 0.53 states per eV and atom at the Fermi level.", "The resistivity times λ is 13.9 × 10⁻¹⁶ Ω m² along a, 20.9 along c and 23.7 along b, with a harmonic mean of 18.5."]}, "run_times": {"this_property": ["r²SCAN single point with band energies, 8 runs (20 atoms, 288 k-points): from 27 s (bands at 80 k-points) to 2.8 min (bands at 555 k-points) on 16 vCPUs, summing to 12 min.", "BoltzTraP2, band interpolation and Boltzmann transport, 4 runs (20 atoms, 7 bands): from 4 s (80 irreducible k-points) to 9 s (1,110 irreducible k-points) on 4 vCPUs (AMD EPYC), summing to 21 s.", "Together these used 3.3 vCPU-hours."]}}